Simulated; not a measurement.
{"title": "NH₃(g) → NH₂* + H*, at two neighbouring top atoms (bare Si and bare Si) on otherwise H-covered Si(111)", "sort": "dissociative adsorption", "process": "epitaxy on Si from the vapour, or its doping, pretreatment or contamination", "equation": "NH₃(g) → NH₂* + H*", "surface": "H-covered Si(111): unreconstructed. Each dangling bond bears H, except at the reacting site. The site is two neighbouring top atoms (Si and Si), which are bare. What it costs to uncover a site isn't counted. In the equation, * marks a group on the surface.", "molecules": ["ammonia"], "series": [{"series": "dissociative adsorption, as the face changes (reaction: NH₃(g) → NH₂* + H*; crystal: Si; cover of the other sites: H)", "what_changes": "the face", "here": "(111), at two neighbouring top atoms (bare Si and bare Si)"}, {"series": "dissociative adsorption, as the reaction changes (crystal: Si; face: (111); cover of the other sites: H; at two neighbouring top atoms (bare Si and bare Si))", "what_changes": "the reaction", "here": "NH₃(g) → NH₂* + H*"}, {"series": "dissociative adsorption, as the crystal changes (reaction: NH₃(g) → NH₂* + H*; face: (111); cover of the other sites: H; site: two neighbouring top atoms)", "what_changes": "the crystal", "here": "Si, at two neighbouring top atoms (bare Si and bare Si)"}], "method": {"slab": "The slab has 8 atomic layers, and was built at the bulk's r²SCAN+rVV10 lattice constants. Its lowest two layers are held, as is the underside's ending of H. The top's reconstruction and cover were chosen, and weren't tested against others. For this record DFT relaxed all but the 27 held atoms of the slab's 88 (Si₇₂H₁₆), in a periodic cell of 11.53 by 11.53 Å at 120° (1.15 nm²) that is 27.5 Å high.", "dft": "Plane-wave PAW DFT in our DFT code, with a cutoff of 510 eV (around which the plane waves fade out), a 2×2 mesh of k-points shifted from Γ by 0.5 and 0.5 of a step, Gaussian smearing of 0.02 eV and a dipole correction. Each gas is one molecule in a box, at the same cutoff. Structures were converged on r²SCAN+rVV10's own forces, to 0.03 eV/Å unless a doubt says otherwise, by our optimiser, in which a learned potential only chooses the next point. Each energy is then a single point with a search for lower electronic states, magnetic ones included. The values in HSE06-D3(BJ), rev-vdW-DF2 and RPBE are such single points on r²SCAN+rVV10's structures, and not those methods' own minima or saddles. RPBE has no dispersion term, so can put a state that dispersion binds, as it does a large adsorbed molecule, far too high.", "search": "Paths were searched with the potential PET-MAD (PET-MAD-S 1.6, learned from r²SCAN without spin), with D3(BJ) added. From 2 choices of reacting atoms it relaxed 96 poses with the bonds half made, tried to climb from 2 of them to saddles, and drove the bonds from 10 other starts, and found 12 paths, repeats included. One of the lowest paths was then tried in DFT. Each saddle has a negative curvature in DFT, and was followed down on both sides. A lower path, or another reaction altogether, may exist. Any barrier between the gas and the path's start wasn't searched for in DFT.", "zero_point_terms": "They are harmonic, from the vibrations of 11 atoms at and around the reacting bonds, with all the others held. Each is for r²SCAN+rVV10's own states, and needn't suit a method whose value is between others."}, "known_errors": ["This sort of step missed our check against measurements. Against 3 measured activation energies of hydrides' and HCl's sticking on Si(001) and Ge(001), with zero-point terms added and the lowest of our mechanisms for each, r²SCAN+rVV10 was off by 0.33 eV on average (98% of their mean size), and too low in each. On the same structures the error was 0.26 eV (77%) in HSE06-D3(BJ), 0.21 eV (62%) in rev-vdW-DF2, 0.19 eV (57%) in RPBE. An apparent activation energy of sticking is only a rough measure of the saddle's energy from the gas.", "In 94 random steps of this kind, a second search with two to four times the tries found a path more than 0.1 eV lower, or one with no barrier, in 6, where barriers averaged 1.0 eV. Six slower ones hadn't ended, and neither search can find a mechanism that wasn't among its routes.", "On our structures, mostly of non-metals, VASP's single points repeated 133 of r²SCAN+rVV10's barriers to 0.008 eV on average (1% of their mean size), and 159 reaction energies to 0.012 eV (1%). A finer k-mesh moved such values by under 0.01 eV on average (under 1%), and by 0.17 eV at most.", "Energies are electronic ones, extrapolated to no smearing, with no zero-point, thermal or entropy terms and no spin–orbit coupling. They hold for this slab and coverage, and the slab's size wasn't varied for this case."], "reacting_bonds": {"site_and_mechanism": "NH₂ goes to a surface Si atom and H to the other", "bonds_to_form": ["N89–Si1", "H90–Si5"], "bonds_to_break": ["N89–H90"]}, "outcome": "One saddle was found on the path.", "values": [{"quantity": "barrier", "definition": "The energy of the saddle less that of the path's start.", "eV": {"r²SCAN+rVV10": 0.44, "HSE06-D3(BJ)": 0.55, "rev-vdW-DF2": 0.42, "RPBE": 0.46}, "agreement": "The slab's 3 methods with dispersion span 0.13 eV, or 30% of r²SCAN+rVV10's value.", "zero_point_term_to_add_eV": {"r²SCAN+rVV10": -0.18}}, {"quantity": "saddle's energy from the gas", "definition": "The energy of the saddle less that of the reactants apart. It's negative where the saddle lies below the gas's level.", "eV": {"r²SCAN+rVV10": -0.98, "HSE06-D3(BJ)": -0.91, "rev-vdW-DF2": -1.09, "RPBE": -0.6}, "agreement": "The slab's 3 methods with dispersion agree on the sign, and span 0.18 eV, or 18% of r²SCAN+rVV10's value. RPBE, without dispersion, has the same sign as r²SCAN+rVV10.", "zero_point_term_to_add_eV": {"r²SCAN+rVV10": -0.05}}, {"quantity": "reverse barrier", "definition": "The energy of the saddle less that of the path's end.", "eV": {"r²SCAN+rVV10": 1.57, "HSE06-D3(BJ)": 1.58, "rev-vdW-DF2": 1.43, "RPBE": 1.49}, "agreement": "The slab's 3 methods with dispersion span 0.15 eV, or 10% of r²SCAN+rVV10's value.", "zero_point_term_to_add_eV": {"r²SCAN+rVV10": -0.03}}, {"quantity": "adsorption energy", "definition": "The energy of the path's start less that of the reactants apart. It's negative where the gas binds. In that state Si1–N89 formed already, though none of the step's bonds has parted. Only places near the reacting sites were searched.", "eV": {"r²SCAN+rVV10": -1.42, "HSE06-D3(BJ)": -1.46, "rev-vdW-DF2": -1.52, "RPBE": -1.07}, "agreement": "The slab's 3 methods with dispersion agree on the sign, and span 0.10 eV, or 7% of r²SCAN+rVV10's value. RPBE, without dispersion, has the same sign as r²SCAN+rVV10.", "zero_point_term_to_add_eV": {"r²SCAN+rVV10": 0.14}}, {"quantity": "reaction energy", "definition": "The energy of the path's end less that of the reactants apart. It's negative where the step releases energy. The product is the minimum in which this path ends, and may not be the lowest.", "eV": {"r²SCAN+rVV10": -2.55, "HSE06-D3(BJ)": -2.49, "rev-vdW-DF2": -2.52, "RPBE": -2.09}, "agreement": "The slab's 3 methods with dispersion agree on the sign, and span 0.06 eV, or 2% of r²SCAN+rVV10's value. RPBE, without dispersion, has the same sign as r²SCAN+rVV10.", "zero_point_term_to_add_eV": {"r²SCAN+rVV10": -0.02}}], "rate_constants": {"about": "log₁₀ of rates in s⁻¹ over one saddle at one site, by harmonic transition-state theory. Each takes its method's energies, and r²SCAN+rVV10's quantum vibrations of the atoms that the zero-point terms cover, with those under 50 cm⁻¹ raised to that. The spread is that of the methods with dispersion. It isn't the whole error, since tunnelling, other paths, anharmonic motion and the other atoms' entropy are left out. None is given where a barrier is too low for the theory, or from a molecule that the method binds by under 3kT. They haven't been checked against measurements, and aren't rates of growth or etching.", "tables": [{"of": "From the path's start over the saddle. The molecule can desorb instead, so this doesn't rank gases by how readily they react.", "rates": [{"celsius": 400, "log10_per_second": {"r²SCAN+rVV10": 10.4, "HSE06-D3(BJ)": 9.6, "rev-vdW-DF2": 10.5, "RPBE": 10.2}, "spread_in_decades": 0.9}, {"celsius": 600, "log10_per_second": {"r²SCAN+rVV10": 10.9, "HSE06-D3(BJ)": 10.3, "rev-vdW-DF2": 11.0, "RPBE": 10.7}, "spread_in_decades": 0.7}, {"celsius": 800, "log10_per_second": {"r²SCAN+rVV10": 11.2, "HSE06-D3(BJ)": 10.7, "rev-vdW-DF2": 11.3, "RPBE": 11.1}, "spread_in_decades": 0.6}, {"celsius": 1000, "log10_per_second": {"r²SCAN+rVV10": 11.5, "HSE06-D3(BJ)": 11.0, "rev-vdW-DF2": 11.5, "RPBE": 11.4}, "spread_in_decades": 0.5}]}, {"of": "Backwards from the path's end over the saddle.", "rates": [{"celsius": 400, "log10_per_second": {"r²SCAN+rVV10": 0.8, "HSE06-D3(BJ)": 0.7, "rev-vdW-DF2": 1.8, "RPBE": 1.3}, "spread_in_decades": 1.1}, {"celsius": 600, "log10_per_second": {"r²SCAN+rVV10": 3.4, "HSE06-D3(BJ)": 3.3, "rev-vdW-DF2": 4.2, "RPBE": 3.8}, "spread_in_decades": 0.9}, {"celsius": 800, "log10_per_second": {"r²SCAN+rVV10": 5.0, "HSE06-D3(BJ)": 5.0, "rev-vdW-DF2": 5.7, "RPBE": 5.4}, "spread_in_decades": 0.7}, {"celsius": 1000, "log10_per_second": {"r²SCAN+rVV10": 6.2, "HSE06-D3(BJ)": 6.1, "rev-vdW-DF2": 6.7, "RPBE": 6.5}, "spread_in_decades": 0.6}]}]}, "notes": ["HSE06-D3(BJ)'s values are less sure, since the program warned of the saddle (dispersion reference change)."], "states": {"about": "All of these are r²SCAN+rVV10's, unless a key names another method. An atom's number is its place in the cell, and a bonded neighbour is any atom within about 1.3 times the sum of the covalent radii, which at a saddle can be a mere contact. Energies count from the surface before the step, with any arriving gas far away. An imaginary wavenumber is from DFT's curvature along a direction that the optimiser's model gave, so its size is a lower limit. Stiff vibrations are the harmonic ones above 1300 cm⁻¹, of the atoms around the reacting bonds alone. Bader's charges are left out where their basins were doubtful, and on a slab with covalent bonds between like atoms, where their signs can mislead. Löwdin's are on another scale, and are too positive by the electrons that their orbitals miss, as their mean shows. Atoms' moments are Hirshfeld's. A slab's gap and edges are those of the whole thin slab at its k-points, surface states and underside included, so they aren't the material's own. Those points omit Γ, so they can overstate even the slab's gap, and serve only to compare states. Where a molecule has no bound empty level, its LUMO is a state of its box. The dipole is the whole cell's, and is positive where its positive end is on top.", "in_order": [{"state": "the surface before the step", "is": "a minimum", "bonded_neighbours_Å": {"Si1": "Si10 2.33, Si14 2.33, Si13 2.33", "Si5": "Si18 2.33, Si14 2.33, Si17 2.33"}, "loewdin_charges_e": {"Si1": 0.03, "Si5": 0.03, "mean of all atoms": 0.04}, "moments_muB": {"cell": 0.0, "Si1": 0.58, "Si5": -0.58}, "gap_eV": {"r²SCAN+rVV10": 1.05, "HSE06-D3(BJ)": 1.42}, "band_edges_from_the_vacuum_eV": {"r²SCAN+rVV10": {"highest_filled": -5.02, "lowest_empty": -3.98}, "HSE06-D3(BJ)": {"highest_filled": -5.24, "lowest_empty": -3.82}}, "dipole_e_Å": -0.02}, {"state": "the arriving gas", "is": "a molecule of NH₃", "lengths_Å": {"N89–H90": 1.01}, "stiff_vibrations_per_cm": [1670, 1671, 3473, 3592, 3595], "bonded_neighbours_Å": {"N89": "H90 1.01, H91 1.01, H92 1.01", "H90": "N89 1.01"}, "loewdin_charges_e": {"N89": -0.82, "H90": 0.33, "mean of all atoms": 0.04}, "homo_lumo_gap_eV": {"r²SCAN+rVV10": 6.23, "HSE06-D3(BJ)": 6.76}}, {"state": "the path's start", "is": "a minimum", "energy_eV": -1.42, "lengths_Å": {"N89–Si1": 1.94, "H90–Si5": 2.92, "N89–H90": 1.03}, "stiff_vibrations_per_cm": [1325, 1617, 1628, 3243, 3450, 3515], "bonded_neighbours_Å": {"Si1": "N89 1.94, Si14 2.34, Si13 2.34, Si10 2.35", "Si5": "Si17 2.37, Si14 2.37, Si18 2.38", "N89": "H92 1.02, H91 1.02, H90 1.03, Si1 1.94", "H90": "N89 1.03"}, "loewdin_charges_e": {"Si1": 0.36, "Si5": -0.3, "N89": -0.62, "H90": 0.36, "mean of all atoms": 0.04}, "gap_eV": {"r²SCAN+rVV10": 1.22, "HSE06-D3(BJ)": 1.62}, "dipole_e_Å": 0.48}, {"state": "the saddle", "is": "a saddle", "energy_eV": -0.98, "lengths_Å": {"N89–Si1": 1.85, "H90–Si5": 1.85, "N89–H90": 1.4}, "angles_deg": {"H90–N89–Si1": 104, "N89–H90–Si5": 150}, "imaginary_wavenumber_per_cm": 1286, "stiff_vibrations_per_cm": [1558, 3450, 3540], "bonded_neighbours_Å": {"Si1": "N89 1.85, Si14 2.34, Si13 2.35, Si10 2.39", "Si5": "H90 1.85, Si14 2.35, Si17 2.36, Si18 2.39", "N89": "H92 1.02, H91 1.02, Si1 1.85", "H90": "Si5 1.85"}, "loewdin_charges_e": {"Si1": 0.42, "Si5": -0.16, "N89": -0.69, "H90": 0.15, "mean of all atoms": 0.04}, "gap_eV": {"r²SCAN+rVV10": 1.25, "HSE06-D3(BJ)": 1.66}, "dipole_e_Å": 0.34}, {"state": "the path's end", "is": "a minimum", "energy_eV": -2.55, "lengths_Å": {"N89–Si1": 1.73, "H90–Si5": 1.5, "N89–H90": 3.71}, "stiff_vibrations_per_cm": [1569, 2147, 3538, 3630], "bonded_neighbours_Å": {"Si1": "N89 1.73, Si14 2.35, Si13 2.35, Si10 2.36", "Si5": "H90 1.50, Si18 2.35, Si14 2.35, Si17 2.35", "N89": "H92 1.01, H91 1.01, Si1 1.73", "H90": "Si5 1.50"}, "loewdin_charges_e": {"Si1": 0.54, "Si5": 0.16, "N89": -0.86, "H90": -0.05, "mean of all atoms": 0.04}, "gap_eV": {"r²SCAN+rVV10": 1.25, "HSE06-D3(BJ)": 1.67}, "dipole_e_Å": 0.16}]}, "structures": {"about": "Positions in Å of the reacting groups and the atoms that hold them, with the vacuum along +z. The slab is periodic in its plane, so two bonded atoms may be printed a cell apart. The minima and saddles are r²SCAN+rVV10's.", "the path's start": "Si1 0.05 2.26 17.43; Si5 1.89 5.51 18.04; Si10 -0.01 -0.03 16.90; Si13 -1.95 3.36 16.87; Si14 1.97 3.47 16.84; Si17 0.10 6.60 16.93; Si18 3.74 6.58 16.98; N89 0.16 2.46 19.36; H90 0.51 3.41 19.54; H91 0.84 1.81 19.76; H92 -0.73 2.34 19.83", "the saddle": "Si1 0.08 2.35 17.56; Si5 1.84 5.41 17.87; Si10 -0.01 0.03 17.00; Si13 -1.93 3.35 16.88; Si14 1.98 3.39 16.68; Si17 0.04 6.60 16.91; Si18 3.75 6.58 17.03; N89 0.41 2.99 19.26; H90 1.09 4.19 19.03; H91 1.06 2.44 19.80; H92 -0.41 3.18 19.84", "the path's end": "Si1 0.00 2.24 17.70; Si5 1.93 5.55 17.67; Si10 0.00 0.02 16.89; Si13 -1.92 3.33 16.90; Si14 1.92 3.33 16.90; Si17 0.00 6.66 16.91; Si18 3.84 6.66 16.90; N89 0.00 2.39 19.43; H90 1.94 5.55 19.16; H91 0.83 2.12 19.95; H92 -0.83 2.16 19.95"}, "run_times": ["relaxations with the learned potential PET-MAD and D3(BJ) (88 atoms): 55 s on 8 vCPUs (AMD EPYC).", "r²SCAN+rVV10 relaxation in our DFT code, with the learned potential PET-MAD choosing the steps, 6 runs (88 to 92 atoms): 64 to 152 s each on 16 vCPUs (AMD EPYC, Intel Xeon).", "r²SCAN+rVV10 single point in our DFT code, with a search for lower electronic states, 9 runs (88 to 92 atoms): 78 to 265 s each on 16 vCPUs (AMD EPYC, AMD EPYC 9R45, Intel Xeon).", "search for the step's paths with the learned potential PET-MAD and D3(BJ) (92 atoms): 401 s on 16 vCPUs (AMD EPYC).", "r²SCAN+rVV10 relaxation of a molecule in our DFT code, with the learned potential PET-MAD choosing the steps (4 atoms): 12 s on 8 vCPUs (AMD EPYC).", "r²SCAN+rVV10 single point of a molecule in our DFT code, with a search for lower electronic states (4 atoms): 13 s on 8 vCPUs (AMD EPYC).", "r²SCAN+rVV10 search for saddles and their ends in our DFT code, with the learned potential PET-MAD choosing the steps (92 atoms): 522 s on 16 vCPUs (AMD EPYC).", "rev-vdW-DF2 single point of a molecule in our DFT code, with a search for lower electronic states (4 atoms): 10 s on 8 vCPUs (AMD EPYC).", "RPBE single point of a molecule in our DFT code, with a search for lower electronic states (4 atoms): 6 s on 8 vCPUs (AMD EPYC).", "HSE06-D3(BJ) single point of a molecule in our DFT code, with a search for lower electronic states (4 atoms): 11 s on 8 vCPUs (AMD EPYC).", "rev-vdW-DF2 single point in our DFT code, with a search for lower electronic states (88 atoms): 116 s on 16 vCPUs (AMD EPYC).", "RPBE single point in our DFT code, with a search for lower electronic states (88 atoms): 74 s on 16 vCPUs (AMD EPYC).", "HSE06-D3(BJ) single point in our DFT code, with a search for lower electronic states (88 atoms): 14 s on one H200.", "rev-vdW-DF2 single points on 3 structures in our DFT code, with a search for lower electronic states (92 atoms): 113 s on 16 vCPUs (AMD EPYC).", "RPBE single points on 3 structures in our DFT code, with a search for lower electronic states (92 atoms): 111 s on 16 vCPUs (Intel Xeon).", "HSE06-D3(BJ) single points on 3 structures in our DFT code, with a search for lower electronic states (92 atoms): 41 s on one H100.", "r²SCAN+rVV10 force constants by finite differences in our DFT code, 4 runs (88 to 92 atoms): 797 to 1,103 s each on 16 vCPUs (AMD EPYC, AMD EPYC 9755, Intel Xeon).", "r²SCAN+rVV10 force constants by finite differences in our DFT code (4 atoms): 40 s on 8 vCPUs (AMD EPYC)."]}